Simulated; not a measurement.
{"formula": "Zr3Co7Ni2", "space_group": "R-3m", "property": "Bader charges", "method": {"name": "r²SCAN, with Bader's analysis of the density", "program": "our DFT code", "known_error": "In our tests on over 100 crystals, our DFT code's and VASP's mean charges of an element differed by 0.01 e in the median, and by about 0.3 e at most, in perchlorates, where our DFT code's match a calculation with all the electrons."}, "notes": ["Sites are numbered by element in the order of the structure's list, and are given only where an element's atoms differ by 0.05 e or more.", "A Bader charge is not an oxidation state: in a salt it's usually smaller, and in an alloy it also counts how the atoms share the space.", "Our own script averages the atoms' charges, and gives any maximum of the density on a bond between two like atoms of a non-metal or metalloid to those atoms.", "Electrons between the atoms, as in an electride, count as an atom's unless the density has a maximum there.", "The remaining notes are on the crystal's structure and ground state.", "r²SCAN puts the magnetic metals Cr, Fe and Co too low in energy beside many of their compounds, so one that has been made can seem unstable, most of all where that element is among its competing phases.", "r²SCAN can give a metal moments that are too large, or that the real one lacks, and can choose the wrong order."], "structure": {"cell": {"a": 4.735, "c": 24.714}, "sites": [["Zr", "3a", 0, 0, 0], ["Zr", "6c", 0, 0, 0.1369], ["Co", "3b", 0, 0, 0.5], ["Co", "18h", 0.1667, 0.8333, 0.2518], ["Ni", "6c", 0, 0, 0.3332]], "relaxed_in": "r²SCAN", "starting_structure": "a calculated one from the Alexandria database"}, "values": {"mean_charges_e": {"Zr": 1.53, "Co": -0.51, "Ni": -0.52}, "charges_of_unlike_sites_e": {"Zr1": 1.69, "Zr2": 1.45, "Co1": -0.7, "Co2": -0.48}, "mean_basin_volumes_Å3": {"Zr": 13.7, "Co": 13.4, "Ni": 12.7}}, "ground_state": {"method": "r²SCAN", "program": "our DFT code", "energy_above_hull_meV_per_atom": 37, "magnetic_order": "ferromagnetic"}, "run_times": {"this_property": ["Our DFT code, r²SCAN single point with Bader charges (12 atoms, 578 k-points, spin-polarised): 48 s on 16 vCPUs (AMD EPYC)."]}}